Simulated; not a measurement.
{"formula": "Y3Pd2In", "space_group": "P4/mmm", "property": "electric field gradients and quadrupole couplings", "method": {"name": "r²SCAN", "program": "our DFT code", "known_error": "In our tests on 74 crystals, 83 quadrupole couplings of various elements lay typically 10% from the measured ones, and within 25% four times in five, though small ones can be far off."}, "notes": ["The gradients are for atoms at rest. Vzz is the tensor's principal value of largest size. A coupling is the size of eQVzz/h, for the isotope's tabulated quadrupole moment Q (Stone, IAEA, INDC(NDS)-0833, 2021). A site's number counts its element's sites in the structure's order.", "Spin–orbit coupling is left out, which can move the gradients at and beside In. In our tests it moved some heavy elements' by next to nothing, and Bi's in Bi₂Se₃ by over half.", "The gradient at Pd is what is left of large parts that cancel. In our repeats of gradients over 0.3 × 10²¹ V/m² that passed our other checks, our DFT code's and VASP's sizes differed by over a quarter at 3 of 36 sites of Pd and 12 of 55 of Pt."], "caution": "Some of these results are doubtful; see the notes after them.", "structure": {"cell": {"a": 3.521, "c": 11.21}, "sites": [["Y", "1a", 0, 0, 0], ["Y", "2g", 0, 0, 0.3099], ["Pd", "2h", 0.5, 0.5, 0.1586], ["In", "1d", 0.5, 0.5, 0.5]], "relaxed_in": "r²SCAN", "starting_structure": "a calculated one from the Alexandria database"}, "values": {"sites": {"Y1": {"Vzz_1e21_V_per_m2": -1.7, "asymmetry": 0.0}, "Y2": {"Vzz_1e21_V_per_m2": 0.1, "asymmetry": 0.0}, "Pd": {"Vzz_1e21_V_per_m2": 1.73, "asymmetry": 0.0, "isotope": "105Pd", "quadrupole_coupling_size_MHz": 27.6, "highest_NQR_line_MHz": 8.27}, "In": {"Vzz_1e21_V_per_m2": -9.63, "asymmetry": 0.0, "Vzz_axis": "along c", "isotope": "115In", "quadrupole_coupling_size_MHz": 180, "highest_NQR_line_MHz": 29.9}}}, "ground_state": {"method": "r²SCAN", "program": "our DFT code", "energy_above_hull_meV_per_atom": 40, "magnetic_order": "none"}, "notes_on_the_results": {"notes": ["By Löwdin's projections, In's p orbital along the axis of Vzz holds 0.97 electrons, and the two across it 0.75 each on average. These counts move charge from anions to cations, so they compare only between sites with like neighbours, and to about 0.03 electron. In our tests such counts followed large changes of a gradient, but not always those of about 10%.", "At Y1, Y2 and Pd, a coarser mesh of k-points may change the gradient by up to a quarter, or by 0.04 × 10²¹ V/m² where it is small."]}, "run_times": {"this_property": ["Our DFT code, r²SCAN single point with electric field gradients (6 atoms, 2,890 k-points): 11 s on 16 vCPUs (AMD EPYC).", "Our DFT code, r²SCAN single point with electric field gradients (6 atoms, 1,296 k-points): 20 s on 4 vCPUs (AMD EPYC).", "Our DFT code, r²SCAN single point (6 atoms, 588 k-points): 15 s on 4 vCPUs (AMD EPYC).", "Together these used 5.3 vCPU-minutes."]}}